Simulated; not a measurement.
{"formula": "BaSrMgP2", "space_group": "Cmc2_1", "property": "Bader charges", "method": {"name": "r²SCAN+rVV10, with Bader's analysis of the density", "program": "our DFT code", "known_error": "In our tests on over 100 crystals, our DFT code's and VASP's mean charges of an element differed by 0.01 e in the median, and by about 0.3 e at most, in perchlorates, where our DFT code's match a calculation with all the electrons."}, "notes": ["A Bader charge is not an oxidation state: in a salt it's usually smaller, and in an alloy it also counts how the atoms share the space.", "Our own script averages the atoms' charges, and gives any maximum of the density on a bond between two like atoms of a non-metal or metalloid to those atoms.", "The remaining notes are on the crystal's structure and ground state.", "The gap in r²SCAN+rVV10 is typically 20 to 30% too narrow, by our tests."], "structure": {"cell": {"a": 4.42, "b": 17.107, "c": 7.478}, "sites": [["Ba", "4a", 0, 0.203, 0], ["Sr", "4a", 0, 0.0341, 0.3181], ["Mg", "4a", 0, 0.4084, 0.1675], ["P", "4a", 0, 0.1631, 0.5862], ["P", "4a", 0, 0.445, 0.5211]], "relaxed_in": "r²SCAN+rVV10", "starting_structure": "a calculated one from the Open Quantum Materials Database"}, "values": {"mean_charges_e": {"Ba": 1.34, "Sr": 1.38, "Mg": 1.57, "P": -2.14}, "mean_basin_volumes_Å3": {"Ba": 30.1, "Sr": 19.5, "Mg": 7.1, "P": 42.3}}, "ground_state": {"method": "r²SCAN+rVV10", "program": "our DFT code", "energy_above_hull_meV_per_atom": 0, "magnetic_order": "none"}, "run_times": {"this_property": ["Our DFT code, r²SCAN+rVV10 single point with Bader charges (10 atoms, 160 k-points): 33 s on 4 vCPUs (AMD EPYC)."]}}